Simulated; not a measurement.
{"formula": "RbNaMgBr4", "space_group": "P2_1/m", "property": "effective masses", "method": {"name": "r²SCAN+rVV10 without spin–orbit coupling or phonons, as the bare bands' conductivity masses, averaged over each edge's carriers at 300 K", "program": "The DFT code and BoltzTraP2 26.3.1", "known_error": "In our tests against HSE06 with spin–orbit coupling, r²SCAN's mean masses were 8% off for the electrons of 12 semiconductors and 13% off for the holes of nine, which were mostly too light."}, "notes": ["A carrier's mass is the harmonic mean over directions.", "The distance to the next band is the least at one k-point, among the states within 0.1 eV of the edge.", "Values are capped at 50 mₑ. A heavier mass is only rough, and the interpolation's noise can make it far too light.", "Coordinates of k are in the reciprocal axes of the conventional cell.", "The remaining notes are on the crystal's structure and ground state.", "The gap of a halide in r²SCAN+rVV10 is typically 25 to 35% too narrow, by our tests."], "caution": "Some of these results are doubtful; see the notes after them.", "values": {"electron_mass_mₑ": 0.36, "electron_masses_by_direction_mₑ": {"at 4° from c": 0.35, "at 4° from the normal to the bc plane": 0.36, "along b": 0.37}, "electron_density_of_states_mass_mₑ": 0.35, "effective_density_of_conduction_states_at_300_K_per_cm3": 5.2e+18, "conduction_bottom_at": "Γ", "distance_to_the_next_conduction_band_eV": 1.57, "hole_mass_mₑ": 1.6, "hole_masses_by_direction_mₑ": {"along b": 0.56, "normal to the bc plane": 33, "along c": "over 50"}, "hole_density_of_states_mass_mₑ": 6.0, "effective_density_of_valence_states_at_300_K_per_cm3": 3.7e+20, "valence_top_at": "zone-boundary point k = (0.5, 0, −0.5)", "distance_to_the_next_valence_band_eV": 0.0}, "structure": {"cell": {"a": 7.08, "b": 7.379, "c": 9.056, "beta": 107.18}, "sites": [["Rb", "2e", 0.2358, 0.25, 0.0537], ["Na", "2e", 0.2201, 0.25, 0.5556], ["Mg", "2e", 0.7681, 0.25, 0.6713], ["Br", "2e", 0.5366, 0.25, 0.4093], ["Br", "2e", 0.586, 0.25, 0.866], ["Br", "4f", -0.0102, 0.4952, 0.2803]], "relaxed_in": "r²SCAN+rVV10", "starting_structure": "a calculated one from the Alexandria database"}, "ground_state": {"method": "r²SCAN+rVV10", "program": "dft", "energy_above_hull_meV_per_atom": 59, "magnetic_order": "none"}, "notes_on_the_results": {"notes": ["Holes, whose edge lies at the zone-boundary point k = (0.5, 0, −0.5): 0.56 mₑ along b, 32.8 normal to the bc plane and 80 along c, with a harmonic mean of 1.63. Their density-of-states mass, with all bands and valleys, is 6.03 mₑ. At the edge's own wavevector, the next band lies 0.14 eV lower. Among the states within 0.1 eV of the edge, that vertical distance falls to zero.", "With spin–orbit coupling the valence top is at Γ, so the holes' masses may differ from these."]}, "run_times": {"this_property": ["r²SCAN+rVV10 single point with band energies, 6 runs (14 atoms, 24 k-points): from 13 s (bands at 40 k-points) to 29 s (bands at 320 k-points) on 16 vCPUs (Intel Xeon), summing to 2.0 min.", "BoltzTraP2, band interpolation and Boltzmann transport (14 atoms, 7 bands, 579 irreducible k-points): 16 s on 4 vCPUs (Intel Xeon).", "Together these used 33 vCPU-minutes."]}}